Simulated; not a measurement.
{"material": "amorphous Si₇₈B₁₄Ca₈ oxynitride with 78% N", "nominal_atomic_percent": {"B": 6.01, "Ca": 3.43, "N": 44.54, "O": 12.56, "Si": 33.46}, "how_its_cells_were_made": "The learned potential PET-MAD-S 1.6 cooled 6 melts of about 99 atoms (starting temperature 3900 to 4300 K) at 110 to 120 K/ps, with its pressure corrected to DFT's, to 45% of their starting temperature, and then to 300 K in a few ps. VASP, in r²SCAN+rVV10 without spin, then relaxed each glass's atoms and volume at 0 K. Springs kept the hot anions from pairing. So fast a quench leaves more disorder than a real glass has, and the composition may really crystallise or unmix.", "cell": "Number 6 of 6. One cell's values scatter about the glass's.", "atoms_in_the_cell": {"B": 6, "Ca": 3, "N": 44, "O": 12, "Si": 33}, "structure": {"method": "A learned potential's quench, last relaxed in r²SCAN+rVV10 by our DFT code.", "cubic_cell_side_angstrom": 10.462, "positions_angstrom": {"B": [[6.57, 0.11, 4.9], [4.71, 3.21, 2.75], [2.68, 7.03, 10.01], [7.22, 8.83, 1.36], [5.9, 3.8, 5.04], [7.25, 7.36, 3.18]], "Ca": [[5.94, 1.78, 7.23], [4.0, 3.72, 0.3], [2.37, 8.12, 2.34]], "N": [[5.97, 6.81, 2.79], [0.09, 4.57, 10.11], [0.91, 2.2, 1.01], [1.0, 9.99, 5.06], [7.83, 1.83, 2.9], [3.18, 0.98, 4.72], [2.31, 7.93, 8.85], [7.25, 0.86, 8.85], [9.5, 8.11, 6.11], [2.2, 10.45, 2.27], [4.8, 4.69, 2.46], [2.46, 0.31, 7.79], [5.57, 10.18, 5.96], [8.33, 6.67, 3.93], [6.06, 4.85, 0.13], [5.69, 2.38, 1.75], [8.28, 5.87, 9.27], [2.15, 3.52, 5.56], [6.8, 7.71, 6.08], [2.77, 5.53, 7.64], [1.96, 6.53, 0.63], [5.73, 5.68, 7.99], [7.4, 3.52, 8.28], [4.41, 7.56, 6.81], [6.8, 10.09, 0.87], [0.03, 6.76, 8.19], [3.12, 2.95, 2.73], [7.14, 3.23, 5.58], [4.99, 2.95, 4.33], [5.84, 0.06, 3.64], [7.9, 8.49, 2.57], [5.57, 5.21, 5.17], [0.37, 9.55, 7.79], [8.59, 8.64, 9.18], [4.01, 2.87, 7.78], [3.2, 1.52, 10.24], [1.73, 7.52, 6.01], [0.28, 1.68, 6.49], [9.82, 4.15, 7.37], [0.37, 7.86, 3.49], [9.61, 6.81, 1.14], [0.91, 2.03, 3.69], [9.83, 2.01, 9.13], [8.38, 2.8, 0.43]], "O": [[4.01, 6.6, 9.79], [7.07, 7.75, 0.46], [3.65, 8.88, 4.49], [7.48, 4.56, 2.35], [7.77, 0.69, 5.24], [7.9, 5.63, 6.41], [3.49, 6.51, 4.21], [6.0, 9.05, 8.5], [9.43, 3.16, 4.9], [0.77, 4.58, 2.21], [1.38, 10.0, 10.33], [1.66, 3.05, 8.26]], "Si": [[4.42, 10.32, 4.62], [1.07, 0.18, 6.66], [4.88, 5.82, 3.71], [8.3, 7.13, 5.52], [6.83, 4.96, 9.15], [0.47, 8.35, 5.09], [4.21, 6.4, 8.18], [2.76, 3.86, 7.18], [7.37, 3.06, 1.76], [7.17, 9.79, 9.48], [6.45, 0.85, 2.21], [0.11, 2.67, 7.83], [3.3, 2.67, 4.44], [10.12, 2.92, 0.11], [8.1, 2.18, 4.52], [5.74, 8.75, 6.92], [1.45, 3.06, 2.38], [9.38, 7.5, 2.75], [9.68, 8.33, 7.86], [8.1, 2.2, 9.29], [8.19, 4.01, 6.76], [6.18, 5.39, 1.7], [8.49, 7.24, 10.27], [1.72, 9.54, 8.83], [6.17, 6.15, 6.44], [0.57, 2.72, 5.17], [1.64, 6.89, 7.61], [9.8, 5.3, 8.74], [3.01, 1.73, 8.61], [0.54, 5.68, 0.93], [2.0, 0.79, 0.77], [3.31, 7.59, 5.45], [1.75, 0.5, 3.79]]}}, "density": {"method": "The volume that VASP's r²SCAN+rVV10 gave after the learned potential's quench.", "known_error": "It was 4% from the measured density (root mean square) in 45 oxide glasses and dense films.", "g_per_cm3": 2.78}, "thermal_conductivity": {"method": "Calculated by the harmonic theory of Allen and Feldman, in r²SCAN+rVV10 without spin, by our plane-wave PAW DFT code. That relaxed the cell's atoms again at its volume, to 0.003 eV/Å, and found its force constants by perturbation theory, at 500 eV and Γ. They were interpolated to 4×4×4 wavevectors, with the long-ranged forces of the Born charges. A mode's diffusivity sums its couplings to the others by the heat flux, and we gave that sum's delta function a Gaussian's standard deviation of 1.9 meV, which is four spacings of the lower half of the modes. The modes have Bose–Einstein statistics, and the structure is frozen at every temperature. Anharmonicity, the long free paths of sound waves, any electrons' heat and a film's interfaces are left out.", "known_error": "It usually reads low, and it failed its check on films. For about 55 bulk oxide glasses at room temperature, it gave a median 0.8 of the measured value, and 0.65 to 1.1 for eight in ten. About a quarter of those were measured as diffusivities, which we multiplied by our own heat capacities. For 19 oxide and nitride films the median was 0.8 too, but that range was 0.5 to 1.6, and it predicted the changes between one laboratory's films no better than assuming none. In–Zn and In–Ga–Zn oxides read 0.45 to 0.75, and no oxide of Hf or Zr could be checked. Other temperatures are nearly unchecked, and the cold values can be much lower still, as Si₃N₄'s was at 100 K.", "at_300_k_w_per_m_k": 1.1, "along_x_y_and_z_at_300_k_w_per_m_k": [1.02, 1.08, 1.2], "by_temperature_w_per_m_k": {"100 K": 0.415, "150 K": 0.659, "200 K": 0.849, "250 K": 0.993, "300 K": 1.1, "400 K": 1.25, "500 K": 1.35, "600 K": 1.41}}, "dielectric_response": {"method": "Perturbation theory in r²SCAN+rVV10 by our DFT code, on a shifted 2×2×2 mesh, with the ions' part from the harmonic modes at Γ. One soft mode can dominate that part in a cell.", "known_error": "These weren't themselves checked against measurements. In 356 oxide cells both constants were a median 2% above those of a method in VASP, whose static constant erred by about 25% against measured oxides. That one was 1.6 to 1.8 times too high for five of nine films with much La or Zr, and only 0.4 to 0.6 of the four highest measured constants, those of Nb₂O₅, SrTa₂O₆, LaLuO₃ and a bismuth borate.", "electronic_dielectric_constant": 3.58, "static_dielectric_constant": 8.33, "mean_born_charges_e": {"B": 2.01, "Ca": 2.41, "N": -2.31, "O": -1.96, "Si": 3.21}}, "run_times": ["r²SCAN+rVV10 relaxation, perturbation theory with a field and Allen–Feldman sums in our DFT code (98 atoms): 337 s on 16 vCPUs (AMD EPYC)."]}